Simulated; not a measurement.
{"what": "The passage of one N₂ molecule from the gas through graphene with a six-atom hole (one ring) whose 6 rim atoms are replaced by N.", "series": ["Gases through graphene with a six-atom hole (one ring) whose 6 rim atoms are replaced by N (the gas changes)", "N₂ through openings in graphene (the opening changes)"], "method": "Plane-wave PAW DFT in VASP 6.6.1, with Gaussian smearing of 0.05 eV, and a correction of the energy for the cell's dipole. Structures, and every value that names no other method, are from r²SCAN+rVV10 on a shifted 2×2 k-mesh, at its own lattice constant. Structures, paths and vibrations are on quicker settings (450 eV, coarser grids and softer datasets), and the values under energies are single points at 500 eV. At each minimum and top the next lower total moment was tried too. So was the next higher, if the free guest and the empty sheet have that much, if moments were opposed, or if the gap for turning a spin was under 1.2 eV. Where a low-lying state had two or more unpaired electrons on separate atoms, one start with those opposed was tried as well. The values of HSE06+D3(BJ), rev-vdW-DF2, RPBE+D3(0) are single points at those structures, from r²SCAN+rVV10's lowest spin state and any of another total within 0.4 eV, and not their own minima or saddles. D3 is added by the library dftd3, with no three-body term. Each value under energies includes the change that r²SCAN+rVV10 gave on a shifted 4×4 k-mesh. The periodic cell is neutral, with one guest, and the sheet free-standing, with no substrate or field. Spin is collinear, with no spin–orbit coupling. Energies are static, with no zero-point or thermal terms, except where they say so.", "search": "The learned potential PET-MAD-S 1.6 proposed the structures. It relaxed the gas from 36 random places and turns within the sheet, each at a fixed height and within 3.0 Å of the defect's middle, and from ten above it. From 1 of the lowest of those in which the gas and the sheet stayed whole, it pulled the gas out to both sides, which gave 1 whole way through. r²SCAN+rVV10 followed the lowest from end to end, by our own optimiser: each image was relaxed across the path, with a spring to its proposed place, and the saddles of any highest humps were then converged with no spring. A saddle's order was tested only in the gas's own vibrations. Minima were relaxed in r²SCAN+rVV10 with every atom free and the cell fixed. No way was tried on which the gas comes out in pieces or changes atoms with the sheet, and reactions weren't searched for, so a lower route or minimum may exist.", "lab_check": "This kind missed four of its five marks against measurements, in r²SCAN+rVV10, one of them only for want of two rates. The barriers out of bilayer silica's cage for Ar, Kr and Xe are 1% under, 11% over and 22% over those that we infer from release temperatures on Ru (Zhong et al., Adv. Funct. Mater. 29, 1806583), so their rise from Ar to Xe is 57% too steep. Ten wells on graphene are 19% deeper in all than values scaled from graphite's, and neon's twice as deep. Three wells' heights are within 4%. Of twelve measured limits on rates through perfect sheets, ten are met, and for two we have no rate. We found no measured barrier for a known vacancy, boundary or hole, so those are unchecked.", "known_errors": "The search can miss a lower path or minimum. Eight random cases were searched again, harder and from another seed: seven gave the same within 2 meV, and one a top 16% higher. In cells 1.8 times as large, three cases on graphene and h-BN had tops and wells within 7%. The other functionals are at the main one's lattice constant, so part of their spread is strain. In graphene and h-BN, RPBE gains about 0.8 eV for each Å by which the sheet's bonds lengthen in all, which can be most of a low barrier, and rev-vdW-DF2 a third of that. On the chalcogenides that turns the relaxations' noise into up to 0.01 eV, or all of helium's well. ", "definitions": "Energies count from the free, relaxed gas and the empty sheet, unless they say otherwise. The path runs from above the sheet to below it. A height is that of the gas's centre of mass over the sheet's middle plane, as that lies about the opening. A well is a minimum in which the gas is whole, and none of its atoms lies within 1.2 times their covalent radii's sum of one of the sheet's. A minimum that fails that test counts as bonded, but for a noble gas's. The energy that is simply called the well's is that of the lowest before the path's first hump, or where the faces are alike, of any deeper one after its last, whose mirror image would come first. One within the opening is any between the first and last humps, and can lie outside the sheet. The contacts are the shortest, and the tightest for the atoms' covalent radii, and needn't be whole shells. An element's widening is the mean move, away from the gas and within the sheet's plane, of its atom that is nearest to the gas and any up to 0.3 Å further. A tilt is the angle of the molecule's axis from the upward normal.", "empty_sheet": {"cell": "C60N6", "lattice_constant_A": 2.456, "faces_are_alike": true, "widest_straight_channel_radius_to_the_nuclei_A": 2.84, "buckling_A": 0.0, "cell_moment_muB": 0, "about": "It was relaxed from the lowest form that an earlier search, in our DFT code, had found from starts near the plain cut. One whose atoms have hopped to other sites could be lower.", "largest_move_as_the_opening_relaxed_A": 0.07}, "free_gas": {"bonds_A": ["N–N 1.098"], "moment_muB": 0}, "energies": {"top_over_the_free_gas_eV": {"r²SCAN+rVV10": 0.31, "HSE06+D3(BJ)": 0.34, "rev-vdW-DF2": 0.41, "RPBE+D3(0)": 0.5}, "well_over_the_free_gas_eV": {"r²SCAN+rVV10": -0.176, "HSE06+D3(BJ)": -0.174, "rev-vdW-DF2": -0.17, "RPBE+D3(0)": -0.161}, "well_after_the_top_over_the_free_gas_eV": {"r²SCAN+rVV10": -0.104, "HSE06+D3(BJ)": -0.1, "rev-vdW-DF2": -0.085, "RPBE+D3(0)": -0.069}, "top_over_the_well_eV": {"r²SCAN+rVV10": 0.48, "HSE06+D3(BJ)": 0.52, "rev-vdW-DF2": 0.58, "RPBE+D3(0)": 0.66}}, "agreement": {"top_over_the_free_gas": "The 4 functionals span 0.19 eV (61% of r²SCAN+rVV10's value), and agree on the sign.", "well_over_the_free_gas": "The 4 functionals span 0.015 eV (9% of r²SCAN+rVV10's value), and agree on the sign.", "note": "At the top the sheet's bonds are 0.10 Å shorter in all than when it is empty. By a fit across our cases, that alone raises RPBE+D3(0)'s value by about 0.1 eV, as the sheet isn't at its own lattice constant, so the spread here isn't that of the fully relaxed methods."}, "the_gas's_vibrations_per_cm": {"about": "Harmonic, with the sheet held still, and negative where imaginary. Those under about 100 are within the noise.", "free": [2467], "at_the_top": [147, 166, 192, 194, 2498], "along_the_path": -93}, "what_zero_point_energy_would_add_to_the_top_eV": 0.045, "rates": {"about": "Passages a second through one opening, from the gas at 1 bar, by harmonic transition-state theory with no tunnelling: the prefactor times exp(−top/kT). The prefactor has the ideal gas's free energy, and its vibrations and zero-point energy, free and at the top, with the sheet held still and soft or imaginary modes taken as at least 50 cm⁻¹. It counts one saddle, however many alike there are, and assumes that the opening is empty, so it's rough, by a factor of ten or more. A method whose rate would exceed that at which the gas arrives at the channel is left out.", "at_25_C": {"the_gas's_entropy_J_per_mol_K": 192, "log10_of_arrivals_per_s": 8.9, "log10_of_the_prefactor_per_s": 4.5, "log10_of_the_rate_per_s": {"r²SCAN+rVV10": -0.7, "HSE06+D3(BJ)": -1.2, "rev-vdW-DF2": -2.4, "RPBE+D3(0)": -3.9}, "spread_in_decades": 3.2}, "at_400_C": {"the_gas's_entropy_J_per_mol_K": 216, "log10_of_arrivals_per_s": 8.7, "log10_of_the_prefactor_per_s": 5.1, "log10_of_the_rate_per_s": {"r²SCAN+rVV10": 2.8, "HSE06+D3(BJ)": 2.6, "rev-vdW-DF2": 2.1, "RPBE+D3(0)": 1.4}, "spread_in_decades": 1.4}}, "well_before_the_top": {"height_A": 2.25, "from_the_axis_A": 0.03, "tilt_degrees": 89, "own_bonds_A": ["N–N 1.099"], "closest_contacts_A": ["N to N 3.23", "N to N 3.23", "N to N 3.35", "N to N 3.38", "N to N 3.51", "N to N 3.55"], "bader_charge_e": -0.01, "largest_move_of_a_sheet_atom_A": 0.02, "cell_moment_muB": 0}, "well_after_the_top": {"height_A": -2.07, "from_the_axis_A": 0.08, "tilt_degrees": 6, "own_bonds_A": ["N–N 1.100"], "closest_contacts_A": ["N to N 3.21", "N to N 3.22", "N to N 3.22", "N to N 3.23", "N to N 3.23", "N to N 3.24"], "bader_charge_e": -0.02, "largest_move_of_a_sheet_atom_A": 0.01, "cell_moment_muB": 0}, "top_of_the_path": {"height_A": 0.01, "from_the_axis_A": 0.0, "tilt_degrees": 0, "own_bonds_A": ["N–N 1.095"], "closest_contacts_A": ["N to N 2.90", "N to N 2.91", "N to N 2.91", "N to N 2.91", "N to N 2.91", "N to N 2.91"], "bader_charge_e": -0.02, "widening_A": {"N": 0.02}, "largest_move_of_a_sheet_atom_A": 0.02, "cell_moment_muB": 0, "energy_of_deforming_the_sheet_alone_eV": 0.01}, "path": {"about": "In r²SCAN+rVV10 on the quicker settings and the coarser mesh, with the smearing's entropy. Here energies count from the first image, in which the gas is already near the sheet, at about -0.05 eV from the free gas. The images include the saddles that were climbed. The others are only roughly relaxed, on springs, and can lie a few per cent over those. Of two humps that mirror each other only one was climbed.", "images_height_A": [3.33, 2.8, 2.25, 1.75, 1.24, 0.7, 0.01, -0.37, -0.9, -1.44, -1.97, -2.43, -2.58, -2.83, -2.99, -3.13, -3.27], "images_eV": [0.0, -0.03, -0.05, -0.03, 0.05, 0.22, 0.38, 0.32, 0.15, 0.01, -0.04, -0.04, -0.03, -0.03, -0.03, -0.04, -0.04], "images_tilt_degrees": [28, 28, 25, 9, 3, 0, 0, 0, 0, 2, 6, 11, 24, 37, 50, 68, 79], "saddles": [{"height_A": 0.01, "eV": 0.38}]}, "structures": {"about": "Cartesian positions in Å, from r²SCAN+rVV10, of the guest and then of 24 of the sheet's atoms about its way.", "cell": [[14.737, 0.0, 0.0], [-7.368, 12.762, 0.0], [0.0, 0.0, 14.0]], "empty": ["C -1.17 3.50 0.00", "N 0.00 2.84 0.00", "C -1.22 4.94 0.00", "C 2.45 -2.76 0.00", "N 2.46 -1.42 0.00", "N 2.46 1.42 0.00", "C 3.62 0.74 0.00", "C 1.17 3.50 0.00", "C 2.45 2.76 0.00", "C 1.22 4.94 0.00", "C 3.62 -0.74 0.00", "C 4.89 1.41 0.00", "C 3.67 3.53 0.00", "C -4.89 1.41 0.00", "C -3.62 0.74 0.00", "C -2.45 -2.76 0.00", "C -1.17 -3.50 0.00", "C -3.62 -0.74 0.00", "N -2.46 -1.42 0.00", "N -2.46 1.42 0.00", "C -3.67 3.53 0.00", "C -2.45 2.76 0.00", "N 0.00 -2.84 0.00", "C 1.17 -3.50 0.00"], "well_before_the_top": ["N 0.50 -0.19 2.24", "N -0.55 0.15 2.25", "C -1.17 3.50 0.00", "N 0.00 2.84 0.00", "C -1.22 4.94 0.00", "C 2.45 -2.76 -0.01", "N 2.46 -1.42 -0.02", "N 2.46 1.42 -0.01", "C 3.62 0.74 -0.01", "C 1.17 3.50 0.00", "C 2.45 2.76 0.00", "C 1.22 4.94 0.00", "C 3.62 -0.74 -0.01", "C 4.89 1.41 0.00", "C 3.67 3.53 0.00", "C -4.89 1.41 0.00", "C -3.62 0.74 -0.01", "C -2.45 -2.76 0.00", "C -1.17 -3.50 0.00", "C -3.62 -0.74 0.00", "N -2.46 -1.42 0.00", "N -2.46 1.42 -0.02", "C -3.67 3.53 0.00", "C -2.45 2.76 -0.01", "N 0.00 -2.84 0.00", "C 1.17 -3.50 0.00"], "well_after_the_top": ["N 0.00 -0.02 -1.52", "N -0.01 -0.14 -2.61", "C -1.17 3.51 0.00", "N 0.00 2.84 0.01", "C -1.22 4.94 0.00", "C 2.45 -2.76 0.00", "N 2.46 -1.42 0.01", "N 2.46 1.42 0.01", "C 3.62 0.74 0.00", "C 1.17 3.51 0.00", "C 2.45 2.76 0.00", "C 1.22 4.94 0.00", "C 3.62 -0.74 0.00", "C 4.89 1.41 0.00", "C 3.67 3.53 0.00", "C -4.89 1.41 0.00", "C -3.62 0.74 0.00", "C -2.45 -2.76 0.00", "C -1.17 -3.51 0.00", "C -3.62 -0.74 0.00", "N -2.46 -1.42 0.01", "N -2.46 1.42 0.01", "C -3.67 3.53 0.00", "C -2.45 2.76 0.00", "N 0.00 -2.84 0.01", "C 1.17 -3.51 0.00"], "top_of_the_path": ["N 0.00 0.00 0.55", "N 0.00 0.00 -0.54", "C -1.17 3.51 0.00", "N 0.00 2.86 0.00", "C -1.22 4.94 0.00", "C 2.46 -2.77 0.00", "N 2.47 -1.43 0.00", "N 2.47 1.43 0.00", "C 3.63 0.74 0.00", "C 1.17 3.51 0.00", "C 2.46 2.77 0.00", "C 1.22 4.94 0.00", "C 3.63 -0.74 0.00", "C 4.89 1.41 0.00", "C 3.67 3.53 0.00", "C -4.89 1.41 0.00", "C -3.63 0.74 0.00", "C -2.46 -2.77 0.00", "C -1.17 -3.51 0.00", "C -3.63 -0.74 0.00", "N -2.47 -1.43 0.00", "N -2.47 1.43 0.00", "C -3.67 3.53 0.00", "C -2.46 2.77 0.00", "N 0.00 -2.86 0.00", "C 1.17 -3.51 0.00"]}, "run_times": ["r²SCAN+rVV10 relaxations of the perfect sheet's unit in VASP, at eight lattice constants (2 atoms): 292 s on 8 vCPUs (AMD EPYC).", "r²SCAN+rVV10 relaxation in VASP, with any trials of other spin states, 5 runs (66 to 68 atoms): 354 to 6,054 s each on 16 vCPUs (AMD EPYC, Intel Xeon).", "r²SCAN+rVV10 relaxation in VASP, with any trials of other spin states (2 atoms): 235 s on 8 vCPUs (AMD EPYC).", "a search for resting places and paths, by the learned potential PET-MAD-S 1.6 (68 atoms): 594 s on 8 vCPUs (AMD EPYC).", "r²SCAN+rVV10 relaxation of one image across its path, in VASP, 17 runs (68 atoms): 350 to 1,405 s each on 16 vCPUs (AMD EPYC, Intel Xeon).", "r²SCAN+rVV10 search for a saddle in VASP, with the guest's vibrations and any trials of other spin states there (68 atoms): 2,997 s on 16 vCPUs (AMD EPYC).", "single points in VASP, with any trials of other spin states, by r²SCAN+rVV10, rev-vdW-DF2, RPBE+D3(0), 4 runs (66 to 68 atoms): 1,938 to 2,777 s each on 16 vCPUs (AMD EPYC, Intel Xeon).", "single points in VASP, with any trials of other spin states, by r²SCAN+rVV10, HSE06+D3(BJ), 4 runs (66 to 68 atoms): 1,075 to 1,543 s each on 32 vCPUs (AMD EPYC, Intel Xeon).", "single points in VASP, with any trials of other spin states, by r²SCAN+rVV10 (66 atoms): 404 s on 16 vCPUs (AMD EPYC).", "the guest's vibrations by finite differences, in r²SCAN+rVV10, in VASP (2 atoms): 489 s on 8 vCPUs (AMD EPYC).", "single points in VASP, with any trials of other spin states, by r²SCAN+rVV10, rev-vdW-DF2, RPBE+D3(0) (2 atoms): 185 s on 8 vCPUs (Intel Xeon).", "single points in VASP, with any trials of other spin states, by r²SCAN+rVV10, HSE06+D3(BJ) (2 atoms): 123 s on 8 vCPUs (Intel Xeon).", "single points in VASP, with any trials of other spin states, by r²SCAN+rVV10 (2 atoms): 56 s on 8 vCPUs (AMD EPYC)."]}